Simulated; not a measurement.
{"formula": "Ba3Sr2Ca3", "space_group": "Pmmn", "property": "relaxed structure and formation energy", "method": {"name": "r²SCAN", "program": "dft", "known_error": "On alloys and other crystals with few anions or none in our tests, it missed measured formation enthalpies by 0.05 eV per atom and volumes by 1.5% on average. Its competing phases and elements may have used any of our builds. Put on one zero, their energies agreed within 0.13 meV per atom in nine of ten, but about one magnetic run in fifty ended in another state."}, "notes": ["A learned potential took the relaxation's first steps, and DFT finished it. No distortion of lower symmetry was looked for, except any that an order of spins or orbitals brings, so the crystal may be unstable against one.", "The hull is built from a list of measured and predicted phases of these elements, in the same method. Most of those were relaxed by a learned potential and then loosely by DFT, which in a few left the potential's cell as it was.", "The states at the Fermi level are averaged over about 0.1 eV.", "A label such as Ba1 counts that element's sites, in the structure's order.", "The formation energy is relative to bcc Ba, fcc Sr (ferromagnetic in r²SCAN, unlike the real metal; the moments lower that metal by about 8 meV per Sr atom) and fcc Ca."], "caution": "Some of these results are doubtful; see the notes after them.", "structure": {"origin_choice": 2, "cell": {"a": 6.85, "b": 17.131, "c": 7.41}, "sites": [["Ba", "2a", 0.25, 0.25, 0.1592], ["Ba", "4e", 0.25, 0.6198, 0.6695], ["Sr", "4e", 0.25, 0.1236, 0.6737], ["Ca", "2b", 0.25, 0.75, 0.1755], ["Ca", "4e", 0.25, 0.5053, 0.1588]], "relaxed_in": "r²SCAN", "before_relaxation": {"source": "a calculated one from the Alexandria database", "space_group": "P-1", "cell": {"a": 7.276, "b": 7.312, "c": 16.383, "alpha": 85.39, "beta": 81.07, "gamma": 80.31}, "sites": [["Ba", "2i", 0.0219, 0.3784, 0.2187], ["Ba", "2i", 0.342, 0.1341, 0.4076], ["Ba", "2i", 0.4114, 0.8756, 0.8466], ["Sr", "2i", 0.0861, 0.1348, 0.6533], ["Sr", "2i", 0.1624, 0.8648, 0.0918], ["Ca", "2i", 0.2263, 0.619, 0.5289], ["Ca", "2i", 0.2794, 0.3771, 0.9671], ["Ca", "2i", 0.4708, 0.6294, 0.2848]]}}, "values": {"formation_energy_eV_per_atom": -0.023, "energy_above_hull_meV_per_atom": 0, "cohesive_energy_eV_per_atom": 2.02, "band_gap_eV": 0.0, "states_at_fermi_level_per_eV_per_atom": 0.37, "unenhanced_sommerfeld_coefficient_mJ_per_K2_per_mol_of_atoms": 0.87, "density_g_per_cm3": 2.7, "volume_Å3_per_atom": 54.35, "magnetic_order": "ferrimagnetic", "kind_of_order_is_decided_in_this_method": false, "net_moment_μB_per_formula_unit": 0.05, "dimensions_of_bonding": 3, "is_polar": false, "nearest_neighbours_Å": {"Ba–Ca": 4.12, "Ca–Ca": 4.16, "Ba–Sr": 4.17, "Sr–Ca": 4.17}, "neighbours": {"Ba1": "4 Sr (2 at 4.20 and 2 at 4.38 Å), 4 Ca (2 at 4.23 and 2 at 4.37 Å) and 4 Ba at 4.28 Å [anticuboctahedron]", "Ba2": "6 Ca at 4.12 to 4.36 Å, 3 Sr (1 at 4.17 and 2 at 4.27 Å) and 3 Ba (2 at 4.28 and 1 at 4.46 Å) [anticuboctahedron]", "Sr": "6 Ca at 4.17 to 4.41 Å, 5 Ba at 4.17 to 4.38 Å and 1 Sr at 4.33 Å [anticuboctahedron]", "Ca1": "2 Ca at 4.19 Å, 4 Sr at 4.20 Å and 6 Ba (2 at 4.23, 2 at 4.29 and 2 at 4.36 Å) [anticuboctahedron]", "Ca2": "5 Ba at 4.12 to 4.37 Å, 3 Ca (2 at 4.16 and 1 at 4.19 Å) and 4 Sr (2 at 4.17, 1 at 4.22 and 1 at 4.41 Å) [anticuboctahedron]"}, "lowest_mixture_of_other_formulas": [{"formula": "Ba13Sr2", "space_group": "P-1", "share_of_atoms": 0.433, "formation_energy_eV_per_atom": -0.022, "structure_is_from": "Alexandria"}, {"formula": "Sr2Ca", "space_group": "P-3m1", "share_of_atoms": 0.288, "formation_energy_eV_per_atom": -0.01, "structure_is_from": "our own calculations"}, {"formula": "Ca", "share_of_atoms": 0.279}], "energy_above_that_mixture_meV_per_atom": -11}, "notes_on_the_results": {"notes": ["The crystal's relaxation moved far from the starting structure.", "The crystal's relaxation began in space group P-1 with 16 atoms in the primitive cell, and ended within 0.03 Å of the higher symmetry of space group Pmmn.", "Another structure of this formula, one from Alexandria in space group Immm, lies 30 meV per atom above the crystal.", "The magnetic order is undecided, since a rougher run with opposed spins, which are slight within the atomic spheres, ended near or below parallel spins and wasn't followed up. DFT often gives a metal weak moments that the real one lacks, so this one's may not be real."]}, "run_times": {"relaxation_and_ground_state": ["The learned potential PET-MAD, first guess at the structure, which DFT may not use (16 atoms): 12 s on 4 vCPUs (Intel Xeon).", "r²SCAN single point, 2 runs (16 atoms, spin-polarised): 5.4 min (12 k-points) and 13 min (36 k-points, light settings) on 16 vCPUs.", "r²SCAN relaxation, 6 runs (16 atoms): from 24 s (128 k-points, 2 steps) to 14 min (50 k-points, spin-polarised, 9 steps) on 16 vCPUs, summing to 32 min.", "r²SCAN single point, 17 runs (light settings): from 16 s (16 atoms, 50 k-points) to 5.4 min (16 atoms, 50 k-points, spin-polarised) on 16 vCPUs, summing to 34 min.", "r²SCAN single point with band energies, 4 runs (16 atoms, 120 k-points, spin-polarised): from 94 s (bands at 45 k-points) to 6.5 min (bands at 146 k-points) on 16 vCPUs, summing to 15 min.", "Together these used 26 vCPU-hours."]}}